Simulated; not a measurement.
{"series": "On bare bixbyite In₂O₃(111), one In atom takes 2 of an anionic ligand", "what_changes": "the ligand", "about": "These values are gathered from the members' own records, and the series may have further members that aren't given here. A pair of members is compared in the methods that have both. The methods disagree on it if two put it in opposite orders, each by more than any stated margin, and it's otherwise too close to tell if one is within that margin. Signs are counted likewise. A percentage is null where the mean size is within the margin. Agreement between methods doesn't show that they're right.", "quantities": [{"quantity": "the energy to take up the last ligand from its acid, in eV", "methods_and_checks": ["A model of a step in thermal atomic layer etching. Materials and reagents are varied systematically, so this pair needn't be a known or workable etch. Each value is the energy of its equation's right side less the left, so a large positive one is a very unfavourable step. What isn't in square brackets is a gas. Each gas is the one written molecule, though some would condense or form dimers, as those of Al and Ga do strongly. Plane-wave PAW DFT, with no zero-point terms. Learned potentials proposed the structures, r²SCAN+rVV10 converged them, and any other method is a single point on those. RPBE has no dispersion term, so can put a state that dispersion binds, as it does a large adsorbed molecule, far too high. This sort missed our check against whether acetylacetone etches oxide powders continuously, a little or not at all, which tests only an order. Over 9 cases, the energy of an atom's whole removal from one flat face in r²SCAN+rVV10 put 7 of 20 like pairs (35%) in the measured order, where the mark was 75% and chance gives 50%. So these energies alone don't tell which oxides an acid etches. No other acid was tested. Split afterwards, 4 of 6 pairs of one valence were right, but only 3 of the other 14. The likely reason is that these energies lack the entropy of the gas that is used up, and so favour a metal that takes more ligands. With two or more ligands on the atom, one search alone can miss a far lower form. "], "members": [{"member": "CF₃COO", "note": "[In with 1 CF₃COO, 1 H] + CF₃COOH → [In with 2 CF₃COO, 2 H]. With 2 CF₃COO, 1 of the surface's own O has changed site. That state's energy includes this, on which the methods can differ much. By a learned potential, the surface with 2 CF₃COO on its In atom and 2 H on its O atoms is metastable by about 1.1 eV.", "r²SCAN+rVV10": -1.68, "HSE06-D3(BJ)": -1.43, "rev-vdW-DF2": -1.25, "RPBE": -0.19, "ωB97M-V": -1.74}, {"member": "CH₃COO", "note": "[In with 1 CH₃COO, 1 H] + CH₃COOH → [In with 2 CH₃COO, 2 H]. With 2 CH₃COO, 1 of the surface's own O has changed site. That state's energy includes this, on which the methods can differ much. By a learned potential, the surface with 2 CH₃COO on its In atom and 2 H on its O atoms is metastable by about 0.6 eV.", "r²SCAN+rVV10": -1.82, "HSE06-D3(BJ)": -1.62, "rev-vdW-DF2": -1.43, "RPBE": -0.4, "ωB97M-V": -1.9}, {"member": "HCOO", "note": "[In with 1 HCOO, 1 H] + HCOOH → [In with 2 HCOO, 2 H]. With 2 HCOO, 1 of the surface's own O has changed site. That state's energy includes this, on which the methods can differ much. By a learned potential, the surface with 2 HCOO on its In atom and 2 H on its O atoms is metastable by about 0.8 eV.", "r²SCAN+rVV10": -1.53, "HSE06-D3(BJ)": -1.4, "rev-vdW-DF2": -1.16, "RPBE": -0.49, "ωB97M-V": -1.56}, {"member": "Me₂amd", "note": "[In with 1 Me₂amd, 1 H] + H(Me₂amd) → [In with 2 Me₂amd, 2 H]. Me₂amd is N,N'-dimethylacetamidinate. By a learned potential, the surface with 2 Me₂amd on its In atom and 2 H on its O atoms is metastable by about 0.7 eV.", "r²SCAN+rVV10": -0.76, "HSE06-D3(BJ)": -0.69, "rev-vdW-DF2": -0.51, "RPBE": 0.78}, {"member": "OCH₃", "note": "[In with 1 OCH₃, 1 H] + CH₃OH → [In with 2 OCH₃, 2 H]. With 1 OCH₃, 1 of the surface's own O has changed site. That state's energy includes this, on which the methods can differ much. With 2 OCH₃, 2 of the surface's own O have changed site. That state's energy includes this, on which the methods can differ much. By a learned potential, the surface with 2 OCH₃ on its In atom and 2 H on its O atoms is metastable by about 0.5 eV.", "r²SCAN+rVV10": -1.05, "HSE06-D3(BJ)": -0.89, "rev-vdW-DF2": -0.85, "RPBE": -0.22, "ωB97M-V": -1.06}, {"member": "OiPr", "note": "[In with 1 OiPr, 1 H] + iPrOH → [In with 2 OiPr, 2 H]. With 1 OiPr, 1 of the surface's own O has changed site. That state's energy includes this, on which the methods can differ much. With 2 OiPr, 2 of the surface's own O have changed site. That state's energy includes this, on which the methods can differ much. OiPr is isopropoxide. By a learned potential, the surface with 2 OiPr on its In atom and 2 H on its O atoms is metastable by about 0.4 eV.", "r²SCAN+rVV10": -0.99, "HSE06-D3(BJ)": -0.88, "rev-vdW-DF2": -0.79, "RPBE": 0.25, "ωB97M-V": -1.01}, {"member": "SCH₃", "note": "[In with 1 SCH₃, 1 H] + CH₃SH → [In with 2 SCH₃, 2 H]. With 1 SCH₃, 1 of the surface's own O has changed site. That state's energy includes this, on which the methods can differ much. With 2 SCH₃, 1 of the surface's own O has changed site. That state's energy includes this, on which the methods can differ much. By DFT, the surface with 1 SCH₃ on its In atom and 1 H on its O atoms is metastable by about 0.7 eV.", "r²SCAN+rVV10": -1.55, "HSE06-D3(BJ)": -1.68, "rev-vdW-DF2": -1.16, "RPBE": -0.3}, {"member": "acac", "note": "[In with 1 acac, 1 H] + Hacac → [In with 2 acac, 2 H]. With 1 acac, a ligand is mainly bonded to a neighbouring In atom. With 2 acac, 1 of the surface's own O has changed site. That state's energy includes this, on which the methods can differ much. acac is acetylacetonate. By a learned potential, the surface with 2 acac on its In atom and 2 H on its O atoms is metastable by about 1.1 eV.", "r²SCAN+rVV10": -1.39, "HSE06-D3(BJ)": -1.33, "rev-vdW-DF2": -0.85, "RPBE": 0.55, "ωB97M-V": -1.52}, {"member": "dmae", "note": "[In with 1 dmae, 1 H] + Hdmae → [In with 2 dmae, 2 H]. With 2 dmae, 1 of the surface's own O has changed site. That state's energy includes this, on which the methods can differ much. dmae is 2-dimethylaminoethoxide. By a learned potential, the surface with 2 dmae on its In atom and 2 H on its O atoms is metastable by about 1.2 eV. Its own record lists a doubt.", "r²SCAN+rVV10": -1.51, "HSE06-D3(BJ)": -1.39, "rev-vdW-DF2": -1.03, "RPBE": 0.57}, {"member": "hfac", "note": "[In with 1 hfac, 1 H] + Hhfac → [In with 2 hfac, 2 H]. With 2 hfac, a ligand is mainly bonded to a neighbouring In atom. hfac is hexafluoroacetylacetonate. By a learned potential, the surface with 2 hfac on its In atom and 2 H on its O atoms is metastable by about 1.2 eV.", "r²SCAN+rVV10": -1.4, "HSE06-D3(BJ)": -1.22, "rev-vdW-DF2": -0.9, "RPBE": 0.27, "ωB97M-V": -1.4}, {"member": "tfac", "note": "[In with 1 tfac, 1 H] + Htfac → [In with 2 tfac, 2 H]. tfac is trifluoroacetylacetonate. By a learned potential, the surface with 2 tfac on its In atom and 2 H on its O atoms is metastable by about 0.9 eV.", "r²SCAN+rVV10": -1.46, "HSE06-D3(BJ)": -1.29, "rev-vdW-DF2": -0.99, "RPBE": 0.19, "ωB97M-V": -1.49}], "agreement": {"margin": 0.03, "all methods but RPBE": {"on_each_member's_sign": {"agree": 11, "disagree": 0}, "on_each_pair's_order": {"agree": 46, "disagree": 4, "too_close_to_tell": 5}}, "all methods": {"on_each_member's_sign": {"agree": 5, "disagree": 6}, "on_each_pair's_order": {"agree": 35, "disagree": 15, "too_close_to_tell": 5}}, "HSE06-D3(BJ) against r²SCAN+rVV10": {"on_each_member's_sign": {"agree": 11, "disagree": 0}, "on_each_pair's_order": {"agree": 47, "disagree": 3, "too_close_to_tell": 5}, "mean_difference": 0.12, "mean_absolute_difference_as_percent_of_the_mean_size": 10.4, "mean_absolute_difference_in_changes_between_members_as_percent_of_their_mean_size": 29.6}, "rev-vdW-DF2 against r²SCAN+rVV10": {"on_each_member's_sign": {"agree": 11, "disagree": 0}, "on_each_pair's_order": {"agree": 51, "disagree": 0, "too_close_to_tell": 4}, "mean_difference": 0.384, "mean_absolute_difference_as_percent_of_the_mean_size": 27.9, "mean_absolute_difference_in_changes_between_members_as_percent_of_their_mean_size": 38.5}, "ωB97M-V against r²SCAN+rVV10": {"on_each_member's_sign": {"agree": 8, "disagree": 0}, "on_each_pair's_order": {"agree": 26, "disagree": 0, "too_close_to_tell": 2}, "mean_difference": -0.045, "mean_absolute_difference_as_percent_of_the_mean_size": 3.2, "mean_absolute_difference_in_changes_between_members_as_percent_of_their_mean_size": 14.6}, "RPBE against r²SCAN+rVV10": {"on_each_member's_sign": {"agree": 5, "disagree": 6}, "on_each_pair's_order": {"agree": 38, "disagree": 11, "too_close_to_tell": 6}, "mean_difference": 1.47, "mean_absolute_difference_as_percent_of_the_mean_size": 106.7, "mean_absolute_difference_in_changes_between_members_as_percent_of_their_mean_size": 121.2}}}]}